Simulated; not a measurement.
{"formula": "Sc2ZrInN", "space_group": "P4/mmm", "property": "relaxed structure and formation energy", "method": {"name": "r²SCAN", "program": "dft", "known_error": "On compounds other than oxides and halides in our tests, it missed measured formation enthalpies by 0.06 eV per atom and volumes by 1.6% on average. Its competing phases and elements may have used any of our builds. Put on one zero, their energies agreed within 0.13 meV per atom in nine of ten, but about one magnetic run in fifty ended in another state."}, "notes": ["A learned potential took the relaxation's first steps, and DFT finished it. No distortion of lower symmetry was looked for, except any that an order of spins or orbitals brings, so the crystal may be unstable against one.", "The hull is built from a list of measured and predicted phases of these elements, in the same method. Most of those were relaxed by a learned potential and then loosely by DFT, which in a few left the potential's cell as it was.", "In our tests the cohesive energies of 22 transition metals missed by 0.4 eV per atom on average, and a compound carries its elements' errors in proportion.", "The states at the Fermi level are averaged over about 0.1 eV.", "Our list of phases has no other structure of this formula, so none was compared."], "structure": {"cell": {"a": 4.453, "c": 4.499}, "sites": [["Sc", "2e", 0, 0.5, 0.5], ["Zr", "1a", 0, 0, 0], ["In", "1c", 0.5, 0.5, 0], ["N", "1b", 0, 0, 0.5]], "relaxed_in": "r²SCAN", "before_relaxation": {"source": "a calculated one from the Alexandria database", "space_group": "P4/mmm", "cell": {"a": 4.471, "c": 4.529}, "sites": [["Sc", "2e", 0, 0.5, 0.5], ["Zr", "1a", 0, 0, 0], ["In", "1c", 0.5, 0.5, 0], ["N", "1b", 0, 0, 0.5]]}}, "values": {"formation_energy_eV_per_atom": -1.169, "energy_above_hull_meV_per_atom": 32, "cohesive_energy_eV_per_atom": 5.36, "band_gap_eV": 0.0, "states_at_fermi_level_per_eV_per_atom": 0.49, "unenhanced_sommerfeld_coefficient_mJ_per_K2_per_mol_of_atoms": 1.16, "density_g_per_cm3": 5.77, "volume_Å3_per_atom": 17.84, "magnetic_order": "none", "dimensions_of_bonding": 3, "is_polar": false, "nearest_neighbours_Å": {"Sc–N": 2.23, "Zr–N": 2.25, "Zr–In": 3.15}, "neighbours": {"Sc": "2 N at 2.23 Å (180° apart), 4 Sc at 3.15 Å, 4 Zr at 3.17 Å and 4 In at 3.17 Å", "Zr": "2 N at 2.25 Å (180° apart), 4 In at 3.15 Å and 8 Sc at 3.17 Å", "In": "4 Zr at 3.15 Å and 8 Sc at 3.17 Å [cuboctahedron]", "N": "4 Sc at 2.23 Å and 2 Zr at 2.25 Å [NSc₄Zr₂ octahedron]"}, "lowest_mixture_of_other_formulas": [{"formula": "Sc3InN", "space_group": "Pm-3m", "share_of_atoms": 0.667, "formation_energy_eV_per_atom": -1.271, "structure_is_from": "the Materials Project"}, {"formula": "Zr3InN", "space_group": "Cmcm", "share_of_atoms": 0.333, "formation_energy_eV_per_atom": -1.06, "structure_is_by_analogy": true}], "energy_above_that_mixture_meV_per_atom": 32}, "notes_on_the_results": {"notes": ["The formation energy is relative to hcp Sc (ferromagnetic in r²SCAN, unlike the real metal; the moments lower that metal by about 40 meV per Sc atom), ω-Zr (lower in r²SCAN than its usual form), tetragonal In and N₂ molecules.", "No lower state came from starting with parallel or opposed spins."]}, "run_times": {"relaxation_and_ground_state": ["The learned potential PET-MAD, first guess at the structure, which DFT may not use (5 atoms): 10 s on 4 vCPUs (AMD EPYC).", "r²SCAN single point, 14 runs: from 4 s (5 atoms, 392 k-points, light settings) to 15 s (10 atoms, 192 k-points, spin-polarised, light settings) on 4 vCPUs (AMD EPYC), summing to 2.1 min.", "r²SCAN relaxation, 2 runs (5 atoms): 11 s (400 k-points, 5 steps) and 13 s (972 k-points, 4 steps) on 4 vCPUs (AMD EPYC).", "r²SCAN single point with band energies (5 atoms, 490 k-points, bands at 224 k-points): 9 s on 4 vCPUs (AMD EPYC).", "Together these used 11 vCPU-minutes."]}}